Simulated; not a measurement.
{"formula": "Zr2Ir3Ga", "space_group": "P6_3/mmc", "property": "optical response and colour of a metal", "method": {"name": "r²SCAN", "program": "dft", "known_error": "In our tests on 21 metals, its reflectance near 633 nm missed the measured one by 4 percentage points in the median, but by 19 to 28 in copper, TiN and AuAl₂, and in an earlier test by 38 in VN."}, "notes": ["The spectrum is that of independent particles, without local fields or spin–orbit coupling. The free electrons' damping isn't calculated, but taken as 0.1 eV. The transitions between bands are smeared by 0.1 eV, and their lifetimes, which would smooth peaks and dips, are left out.", "A reflectance is a flat surface's at normal incidence, and the colour is that of its mirror reflection in daylight. They and ε are means over polarisations. The film is free-standing and has that mean ε, and the sunlight is AM1.5G. The sphere is far smaller than the wavelength, and a value for a range is a mean over photon energy.", "The lowest plasmon is taken as the first energy at which ε₁ rises through zero with an ε₂ under 2, or under 5 if that zero is sharp. The strongest peak of energy loss can lie far higher. Over 8 eV ε₁ often grazes zero, so the plasmon can be many eV wide, and another zero could have counted. Its energy hasn't been tested against measurement."], "structure": {"cell": {"a": 5.397, "c": 7.898}, "sites": [["Zr", "4f", "1/3", "2/3", 0.0584], ["Ir", "6h", 0.8301, 0.6602, 0.25], ["Ga", "2a", 0, 0, 0]], "relaxed_in": "r²SCAN", "starting_structure": "a calculated one from the Alexandria database"}, "values": {"unscreened_plasma_energy_of_free_electrons_eV": 3.47, "least_unscreened_plasma_energy_over_polarisations_eV": 3.19, "polarisation_of_plasmon_and_onset": "along c", "lowest_plasmon_eV": 17.91, "interband_onset_eV": null, "reflectance_percent": {"450 nm": 52, "550 nm": 55, "633 nm": 58, "650 nm": 59}, "permittivity_at_633_nm": {"ε1": -1.4, "ε2": 24}, "interband_ε2": {"0.5 eV": 80, "0.75 eV": 53, "1 eV": 35, "1.25 eV": 41, "1.5 eV": 38, "2 eV": 23, "3 eV": 19, "5 eV": 9.2}, "plasmonic_quality_−ε1/ε2_at_633_nm": 0.06, "colour_CIELAB": {"L*": 79, "a*": 0, "b*": 3, "C*": 3}, "sunlight_absorbed_by_an_opaque_piece_percent": 40, "daylight_through_a_10_nm_film_percent": 19, "width_of_hyperbolic_range_eV": 0.0, "absorption_of_a_small_sphere_in_water_um2_per_um3": {"400 to 700 nm": 12, "700 to 1350 nm": 3.8}, "mean_interband_ε2_from_800_to_2500_nm": 47}, "ground_state": {"method": "r²SCAN", "program": "dft", "energy_above_hull_meV_per_atom": 46, "magnetic_order": "none"}, "notes_on_the_results": {"notes": ["The free electrons' plasma energy is 3.47 eV (3.2 across c and 4.0 along c). The plasmon is given for light polarised along c, where the crystal conducts best. That polarisation's ε₁ first rises through zero at 1.05 eV, but with an ε₂ of 38 that is too damped to count as a plasmon. The lowest zero that is sharp, or has little loss, is the plasmon at 17.91 eV.", "For light polarised along c, the ε₂ of the transitions between bands is already over 1 at 0.3 eV, the lowest energy that is looked at, so no onset is given. A clear window, in which it stays under 1 just above the plasmon, is looked for only where the plasmon lies under 5 eV.", "At 633 nm, by axis, ε is 0.24 + 24i across c and −4.6 + 25i along c. Depending on the polarisation, it reflects 57% across c and 61% along c, a contrast of 4 points.", "The absorption of a small sphere of it in water has no strong, clear peak between 0.5 and 5 eV, but rises to 55 μm² per μm³ by 5 eV. The sphere's plasmon needs ε₁ near −3.5 and a small ε₂.", "From 2.11 eV to 2.67 eV, ε₁ is negative for one polarisation and positive for another, and that is the widest of several such stretches. But to count as hyperbolic it has to be larger in size than ε₂ in both, and no such range is 0.05 eV wide. Within that stretch it comes nearest at 2.48 eV, where ε is −3.6 + 18i across c and 7.8 + 27i along c."]}, "run_times": {"this_property": ["r²SCAN single point with independent-particle optics (12 atoms, 384 k-points, 202 bands, k·p interpolation between the k-points): 95 s on 4 vCPUs (Intel Xeon)."]}}